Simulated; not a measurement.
{"formula": "Y2Au3Sn2", "space_group": "R-3m", "property": "plasma frequency and Fermi velocity", "method": {"name": "r²SCAN", "program": "The DFT code and BoltzTraP2 26.3.1", "known_error": "In our tests on 28 metals, its plasma frequencies missed the measured ones by 13% in the median and were mostly too high, most of all in the magnets Fe and FeSn, at 1.7 and 2.6 times the measured."}, "notes": ["BoltzTraP2 interpolated the bands from 515 irreducible k-points. The sums over the Fermi surface are at 300 K, without spin–orbit coupling. The plasma frequency is Drude's, unscreened. All electrons are taken to have one mean free path λ, which isn't calculated. Correlations that make electrons heavier are left out."], "structure": {"cell": {"a": 4.793, "c": 47.289}, "sites": [["Y", "3a", 0, 0, 0], ["Y", "3b", 0, 0, 0.5], ["Y", "6c", 0, 0, 0.0795], ["Au", "6c", 0, 0, 0.1442], ["Au", "6c", 0, 0, 0.3007], ["Au", "6c", 0, 0, 0.4331], ["Sn", "6c", 0, 0, 0.2106], ["Sn", "6c", 0, 0, 0.3724]], "relaxed_in": "r²SCAN", "starting_structure": "a calculated one, made by putting other elements into a structure from the Materials Project or the Crystallography Open Database and relaxing it with the learned potential PET-OMat"}, "values": {"plasma_frequency_eV": 3.41, "rms_fermi_velocity_1e5_m_per_s": 5.41, "resistivity_times_mean_free_path_1e-16_ohm_m2": 24.1, "lowest_plasma_frequency_eV": 2.64, "highest_plasma_frequency_eV": 3.73, "resistivity_times_mean_free_path_along_best_axis_1e-16_ohm_m2": 20.2, "resistivity_times_mean_free_path_along_worst_axis_1e-16_ohm_m2": 39.2}, "ground_state": {"method": "r²SCAN", "program": "dft", "energy_above_hull_meV_per_atom": 65, "magnetic_order": "none"}, "notes_on_the_results": {"notes": ["The plasma frequency is 3.73 eV in the ab plane and 2.64 along c, with a root mean square of 3.41. On their own k-mesh, these sums have 0.34 states per eV and atom at the Fermi level.", "The resistivity times λ is 20.2 × 10⁻¹⁶ Ω m² in the ab plane and 39.2 along c, with a harmonic mean of 24.1."]}, "run_times": {"this_property": ["r²SCAN single point with band energies (14 atoms, 128 k-points, bands at 30 k-points): 26 s on 4 vCPUs (Intel Xeon).", "r²SCAN single point with band energies, 6 runs (14 atoms, 128 k-points): from 9 s (bands at 88 k-points) to 80 s (bands at 320 k-points) on 16 vCPUs, summing to 4.5 min.", "BoltzTraP2, band interpolation and Boltzmann transport, 4 runs (14 atoms, 8 bands): from 3 s (30 irreducible k-points) to 5 s (515 irreducible k-points) on 4 vCPUs (AMD EPYC), summing to 16 s.", "Together these used 75 vCPU-minutes."]}}